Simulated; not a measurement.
{"formula": "KGaAs2O7", "space_group": "P-1", "property": "dielectric response", "method": {"name": "r²SCAN perturbation theory, at 0 K", "program": "dft", "known_error": "In our tests against measurements, in r²SCAN, electronic permittivities of main-group and closed-shell compounds were typically 4% too high (65 crystals)."}, "notes": ["The indices and the reflectance, at normal incidence, hold well below the gap and above the vibrations, and the polarisability is by Clausius and Mossotti's relation. A single permittivity is a mean over directions, and the single index and the reflectance follow from the mean electronic permittivity. The principal indices are listed lowest first, and the birefringence is their spread.", "Tensors have x along a and y in the plane of a and b, and a Born tensor is that of the atom at its site's listed position, with a row for each direction of the field. An element's sites are numbered in the structure's order.", "The listed frequencies are harmonic, at Γ and transverse, with each degenerate set given once, and a negative one is imaginary. Stability away from Γ wasn't calculated.", "The remaining notes are on the crystal's structure and ground state.", "The gap in r²SCAN is typically 20 to 30% too narrow, by our tests."], "values": {"static_permittivity": null, "electronic_permittivity": 2.92, "ionic_permittivity": null, "refractive_index": 1.71, "principal_refractive_indices": [1.684, 1.719, 1.727], "birefringence": 0.043, "reflectance_below_the_gap": 0.069, "electronic_polarisability_Å3_per_formula_unit": 14.2, "static_permittivity_tensor": null, "electronic_permittivity_tensor": [[2.92, 0.03, -0.06], [0.03, 2.93, 0.03], [-0.06, 0.03, 2.92]], "born_charges_e": [{"site": "K1", "mean": 1.24, "tensor": [[1.25, 0.02, 0.12], [0, 1.35, -0.03], [0.13, 0.06, 1.11]]}, {"site": "K2", "mean": 1.24, "tensor": [[1.3, 0.07, 0.03], [0.01, 1.28, 0.23], [-0.07, 0.11, 1.13]]}, {"site": "Ga", "mean": 3.63, "tensor": [[3.58, -0.37, -0.45], [-0.11, 3.56, 0.07], [0.46, 0.06, 3.73]]}, {"site": "As1", "mean": 3.43, "tensor": [[3.85, 0.46, -0.26], [0.19, 3.04, -0.38], [-0.4, 0.27, 3.41]]}, {"site": "As2", "mean": 3.43, "tensor": [[3.01, 0.12, 0.13], [0.18, 3.97, 0.32], [-0.59, -0.34, 3.32]]}, {"site": "O1", "mean": -1.72, "tensor": [[-2.55, -0.47, -0.14], [-0.39, -1.32, -0.19], [-0.19, -0.26, -1.31]]}, {"site": "O2", "mean": -1.65, "tensor": [[-1.3, 0.14, 0.15], [0.14, -1.17, -0.23], [0.08, -0.47, -2.46]]}, {"site": "O3", "mean": -1.73, "tensor": [[-1.93, -0.81, 0.4], [-0.83, -1.86, 0.56], [0.46, 0.59, -1.39]]}, {"site": "O4", "mean": -1.61, "tensor": [[-1.44, 0.46, -0.27], [0.34, -2.06, 0.29], [-0.26, 0.31, -1.34]]}, {"site": "O5", "mean": -1.6, "tensor": [[-2.28, 0.34, 0.17], [0.34, -1.33, 0.01], [0.19, -0.04, -1.21]]}, {"site": "O6", "mean": -1.74, "tensor": [[-1.08, 0.13, 0.04], [0.21, -2.86, -0.56], [0, -0.34, -1.29]]}, {"site": "O7", "mean": -1.67, "tensor": [[-1.15, -0.04, 0.15], [-0.07, -1.28, 0.02], [0.22, 0.14, -2.59]]}], "infrared_active_frequencies_cm-1": [-16, 72, 114, 122, 123, 138, 160, 170, 181, 187, 201, 209, 218, 243, 253, 278, 299, 322, 328, 370, 395, 416, 439, 470, 490, 573, 727, 846, 853, 871, 881, 897, 972], "permittivity_that_each_adds": null, "other_optical_frequencies_cm-1": [77, 91, 120, 135, 138, 159, 186, 191, 202, 212, 242, 277, 284, 323, 341, 359, 381, 415, 422, 437, 476, 491, 591, 723, 848, 853, 862, 876, 890, 941], "highest_polar_longitudinal_frequency_cm-1": 975}, "structure": {"cell": {"a": 6.293, "b": 6.381, "c": 8.195, "alpha": 96.24, "beta": 104.06, "gamma": 103.8}, "sites": [["K", "1a", 0, 0, 0], ["K", "1b", 0, 0, 0.5], ["Ga", "2i", 0.3757, 0.6926, 0.2242], ["As", "2i", 0.1735, 0.4652, 0.8096], ["As", "2i", 0.4829, 0.2457, 0.3343], ["O", "2i", 0.0913, 0.6964, 0.2807], ["O", "2i", 0.208, 0.6513, 0.9788], ["O", "2i", 0.2318, 0.6157, 0.6477], ["O", "2i", 0.3112, 0.3767, 0.2225], ["O", "2i", 0.334, 0.2895, 0.83], ["O", "2i", 0.4272, 0.0025, 0.213], ["O", "2i", 0.4476, 0.2363, 0.5286]], "relaxed_in": "r²SCAN", "starting_structure": "a measured one from the Crystallography Open Database"}, "ground_state": {"method": "r²SCAN", "program": "dft", "energy_above_hull_meV_per_atom": 0, "magnetic_order": "none"}, "notes_on_the_results": {"notes": ["The static permittivity is too unsure to count as a result. A polar vibration, at 16i cm⁻¹, is too near zero to tell whether the crystal would distort, since for such a vibration a real frequency under 21 cm⁻¹ can't be told from an imaginary one. From the electrons and the real vibrations alone, the static permittivity would be principal values of 6.63, 7.32 and 8.65, with a mean of 7.53. That leaves out a polar vibration that came out imaginary or at zero, so a real crystal's value may be far higher for a field along that vibration's dipole.", "The lowest optical vibration's kinetic energy is 93% K, and the highest one's 84% O and 16% As.", "By site, the lowest vibration's kinetic energy is 77% K2 and 16% K1.", "The structure's symmetry forbids piezoelectricity."]}, "run_times": {"this_property": ["r²SCAN DFPT Γ-point phonons, permittivity and Born charges with their ground state (22 atoms, 40 k-points, further k-points of its own for the field's response): 83 s on 16 vCPUs (Intel Xeon)."]}}